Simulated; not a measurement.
{"formula": "Rb2LiIrH6", "space_group": "P-3m1", "property": "relaxed structure and formation energy", "method": {"name": "r²SCAN", "program": "dft", "known_error": "On compounds other than oxides and halides in our tests, it missed measured formation enthalpies by 0.06 eV per atom and volumes by 1.6% on average. Its competing phases and elements may have used any of our builds. Put on one zero, their energies agreed within 0.13 meV per atom in nine of ten, but about one magnetic run in fifty ended in another state."}, "notes": ["A learned potential took the relaxation's first steps, and DFT finished it. No distortion of lower symmetry was looked for, except any that an order of spins or orbitals brings, so the crystal may be unstable against one.", "The values with spin–orbit coupling rest on a further run, with no atom moved. All the others leave it out.", "The hull is built from a list of measured and predicted phases of these elements, in the same method. Most of those were relaxed by a learned potential and then loosely by DFT, which in a few left the potential's cell as it was.", "In our tests the cohesive energies of 22 transition metals missed by 0.4 eV per atom on average, and a compound carries its elements' errors in proportion.", "The formation energy leaves out zero-point energy, which matters with so much hydrogen.", "The formation energy is relative to bcc Rb, bcc Li, fcc Ir and H₂ molecules.", "Our list of phases has no other structure of this formula, so none was compared.", "The gap in r²SCAN is typically 20 to 30% too narrow, by our tests.", "With spin–orbit coupling a gap in r²SCAN is usually too narrow, so it needn't be nearer the real one than the gap without."], "values": {"formation_energy_eV_per_atom": -0.524, "energy_above_hull_meV_per_atom": 0, "cohesive_energy_eV_per_atom": 2.94, "band_gap_eV": 3.78, "gap_is_direct": false, "least_direct_gap_eV": 3.86, "density_g_per_cm3": 4.11, "volume_Å3_per_atom": 15.21, "magnetic_order": "none", "formation_energy_with_spin_orbit_eV_per_atom": -0.522, "band_gap_with_spin_orbit_eV": 3.48, "least_direct_gap_with_spin_orbit_eV": 3.59, "dimensions_of_bonding": 3, "is_polar": false, "nearest_neighbours_Å": {"Ir–H": 1.68, "Li–H": 2.03, "Rb–H": 2.98}, "neighbours": {"Rb": "12 H (3 at 2.98, 6 at 3.01 and 3 at 3.47 Å) [distorted RbH₁₂ anticuboctahedron]", "Li": "6 H at 2.03 Å", "Ir": "6 H at 1.68 Å [IrH₆ octahedron]", "H": "1 Ir at 1.68 Å, 1 Li at 2.03 Å and 4 Rb (1 at 2.98, 2 at 3.01 and 1 at 3.47 Å)"}, "shortest_distances_of_other_pairs_Å": {"Li–Ir": 2.46, "Rb–Ir": 3.64, "Rb–Li": 3.68}, "lowest_mixture_of_other_formulas": [{"formula": "Rb3IrH6", "space_group": "Fm-3m", "share_of_atoms": 0.667, "formation_energy_eV_per_atom": -0.444, "structure_is_from": "OQMD"}, {"formula": "Li3IrH6", "space_group": "Pnma", "share_of_atoms": 0.333, "formation_energy_eV_per_atom": -0.531, "structure_is_from": "the Materials Project"}], "energy_above_that_mixture_meV_per_atom": -51}, "structure": {"cell": {"a": 5.97, "c": 4.928}, "sites": [["Rb", "2d", "1/3", "2/3", 0.2626], ["Li", "1a", 0, 0, 0], ["Ir", "1b", 0, 0, 0.5], ["H", "6i", 0.1327, 0.8673, 0.6975]], "relaxed_in": "r²SCAN", "before_relaxation": {"source": "a calculated one from the Alexandria database", "space_group": "P-3m1", "cell": {"a": 5.967, "c": 4.945}, "sites": [["Rb", "2d", "1/3", "2/3", 0.2617], ["Li", "1a", 0, 0, 0], ["Ir", "1b", 0, 0, 0.5], ["H", "6i", 0.1339, 0.8661, 0.6986]]}}, "notes_on_the_results": {"notes": ["Through its 6 H, Li shares faces with 2 Ir. Through its 6 H, Ir shares faces with 2 Li. That count leaves out Rb.", "The relaxed crystal is itself among the listed phases, one from Alexandria.", "No moments survive from a start with parallel spins.", "The band gap is indirect, from Γ to L. The least direct gap lies at L."]}, "run_times": {"relaxation_and_ground_state": ["The learned potential PET-MAD, first guess at the structure, which DFT may not use (10 atoms): 16 s on 4 vCPUs (Intel Xeon).", "r²SCAN single point, 3 runs (10 atoms): from 3 s (48 k-points) to 5 s (384 k-points) on 4 vCPUs (AMD EPYC), summing to 12 s.", "r²SCAN relaxation (10 atoms, 80 k-points, 6 steps): 5 s on 4 vCPUs (AMD EPYC).", "r²SCAN single point with band energies, 3 runs (10 atoms, 80 k-points): from 4 s (bands at 22 k-points) to 5 s (bands at 68 k-points) on 4 vCPUs (AMD EPYC), summing to 13 s.", "r²SCAN+SOC single point with band energies (10 atoms, 48 k-points, bands at 9 k-points): 5 s on 4 vCPUs (AMD EPYC).", "r²SCAN+SOC single point with band energies (10 atoms, 48 k-points, with a search for the band edges over many further k-points): 7 s on 16 vCPUs (AMD EPYC).", "Together these used 5.3 vCPU-minutes."]}}